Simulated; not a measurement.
{"formula": "Sc5Ag3", "space_group": "P6_3/mcm", "property": "plasma frequency and Fermi velocity", "method": {"name": "r²SCAN", "program": "The DFT code and BoltzTraP2 26.3.1", "known_error": "In our tests on 28 metals, its plasma frequencies missed the measured ones by 13% in the median and were mostly too high, most of all in the magnets Fe and FeSn, at 1.7 and 2.6 times the measured."}, "notes": ["BoltzTraP2 interpolated the bands from 2400 irreducible k-points. The sums over the Fermi surface are at 300 K, without spin–orbit coupling. The plasma frequency is Drude's, unscreened. All electrons are taken to have one mean free path λ, which isn't calculated. Correlations that make electrons heavier are left out."], "caution": "The crystal's structure or ground state is in some doubt; see the notes after the results.", "values": {"plasma_frequency_eV": 2.01, "rms_fermi_velocity_1e5_m_per_s": 1.56, "resistivity_times_mean_free_path_1e-16_ohm_m2": 20.7, "lowest_plasma_frequency_eV": 1.91, "highest_plasma_frequency_eV": 2.19, "resistivity_times_mean_free_path_along_best_axis_1e-16_ohm_m2": 17.0, "resistivity_times_mean_free_path_along_worst_axis_1e-16_ohm_m2": 23.2}, "structure": {"cell": {"a": 8.389, "c": 5.605}, "sites": [["Sc", "4d", "1/3", "2/3", 0], ["Sc", "6g", 0.2384, 0, 0.25], ["Ag", "6g", 0.5983, 0, 0.25]], "relaxed_in": "r²SCAN", "starting_structure": "a calculated one from the Alexandria database"}, "ground_state": {"method": "r²SCAN", "program": "dft", "energy_above_hull_meV_per_atom": 70, "magnetic_order": "none"}, "notes_on_the_results": {"notes": ["The plasma frequency is 1.91 eV in the ab plane and 2.19 along c, with a root mean square of 2.01. On their own k-mesh, these sums have 1.35 states per eV and atom at the Fermi level.", "The resistivity times λ is 23.2 × 10⁻¹⁶ Ω m² in the ab plane and 17.0 along c, with a harmonic mean of 20.7.", "The remaining notes are on the crystal's structure and ground state.", "Another structure of this formula, one from Alexandria in space group P4/mmm, lies 45 meV per atom below the crystal."]}, "run_times": {"this_property": ["r²SCAN single point with band energies, 12 runs (16 atoms, 175 k-points): from 13 s (bands at 35 k-points) to 2.9 min (bands at 884 k-points) on 16 vCPUs (Intel Xeon), summing to 14 min.", "BoltzTraP2, band interpolation and Boltzmann transport, 6 runs (16 atoms, 14 bands): from 3 s (35 irreducible k-points) to 77 s (2,400 irreducible k-points) on 4 vCPUs (AMD EPYC), summing to 1.9 min.", "Together these used 3.8 vCPU-hours."]}}